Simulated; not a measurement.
{"formula": "LaAg5Cl8", "space_group": "I-4", "property": "effective masses", "method": {"name": "r²SCAN without spin–orbit coupling or phonons, as the bare bands' conductivity masses, averaged over each edge's carriers at 300 K", "program": "The DFT code and BoltzTraP2 26.3.1", "known_error": "In our tests against HSE06 with spin–orbit coupling, r²SCAN's mean masses were 8% off for the electrons of 12 semiconductors and 13% off for the holes of nine, which were mostly too light."}, "notes": ["A carrier's mass is the harmonic mean over directions.", "The distance to the next band is the least at one k-point, among the states within 0.1 eV of the edge.", "Coordinates of k are in the reciprocal axes of the conventional cell.", "The remaining notes are on the crystal's structure and ground state.", "r²SCAN puts Cu's and Ag's filled d levels too high, so such a compound's gap is typically 1 to 2 eV too narrow, and can close."], "structure": {"cell": {"a": 8.767, "c": 8.317}, "sites": [["Ag", "2a", 0, 0, 0], ["Ag", "8g", 0.1188, 0.2465, 0.6498], ["La", "2c", 0, 0.5, 0.25], ["Cl", "8g", 0.0261, 0.3029, 0.9456], ["Cl", "8g", 0.0475, 0.1946, 0.3383]], "relaxed_in": "r²SCAN", "starting_structure": "a calculated one from the Alexandria database"}, "values": {"electron_mass_mₑ": 0.36, "electron_masses_by_direction_mₑ": {"in the ab plane": 0.38, "along c": 0.34}, "electron_density_of_states_mass_mₑ": 0.36, "effective_density_of_conduction_states_at_300_K_per_cm3": 5.3e+18, "conduction_bottom_at": "Γ", "distance_to_the_next_conduction_band_eV": 0.66, "hole_mass_mₑ": 2.1, "hole_masses_by_direction_mₑ": {"in the ab plane": 1.5, "along c": 19}, "hole_density_of_states_mass_mₑ": 4.2, "effective_density_of_valence_states_at_300_K_per_cm3": 2.2e+20, "valence_top_at": "zone-boundary point k = (0.5, 0.5, 0.5)", "distance_to_the_next_valence_band_eV": 0.12}, "ground_state": {"method": "r²SCAN", "program": "dft", "energy_above_hull_meV_per_atom": 37, "magnetic_order": "none"}, "run_times": {"this_property": ["r²SCAN single point with band energies (14 atoms, 3×3×3 k-mesh, bands at 32 k-points): 29 s on 4 vCPUs (Intel Xeon).", "r²SCAN single point with band energies, 5 runs (14 atoms, 3×3×3 k-mesh): from 13 s (bands at 51 k-points) to 55 s (bands at 320 k-points) on 16 vCPUs (Intel Xeon), summing to 2.8 min.", "BoltzTraP2, band interpolation and Boltzmann transport (14 atoms, 6 bands, 499 irreducible k-points): 20 s on 4 vCPUs (AMD EPYC).", "Together these used 48 vCPU-minutes."]}}